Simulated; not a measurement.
{"property": "hyperfine couplings of a paramagnetic defect, as ESR and ENDOR would see them", "host": "germanium", "formula": "Ge", "defect": "Au on a site of Ge", "symbol": "Au_Ge", "charge": 0, "spin_S": "1/2", "method": "Every coupling is calculated by DFT, and not measured, in the plane-wave PAW program VASP 6.6.1 (a patched build), with the tensors as in Szász, Hornos, Marsman and Gali (Phys. Rev. B 88, 075202). Each is under its method's name: the screened hybrid HSE06; DD-PBE0, an unscreened hybrid with a share of 1/ε∞ = 0.065 of exact exchange (with ε∞ from HSE06 in our DFT code); the meta-GGA r²SCAN; or the GGA PBEsol. With less exact exchange a trapped carrier tends to spread further. The cell has 216 sites, on the measured lattice (at 298 K, doi:10.1107/S0021889875010965), with one mean-value k-point, a cutoff of 400 eV and the PAW files Au and Ge_GW. The starting structure and the spin came from an earlier search over sites, shapes and spins, in r²SCAN and HSE06 in our DFT code. HSE06 relaxed it at that spin, aiming at forces under 0.05 eV/Å. Each method was then made self-consistent at that one structure and spin, from HSE06's orbitals. To show the one k-point's error, which is probably smaller in the hybrids, PBEsol was also run on a 2×2×2 Monkhorst–Pack mesh. The contact term includes VASP's perturbative term for the core's polarisation at Au, which VASP finds with a GGA's potential in every method. It leaves out the frozen core's polarisation at Ge. No quadrupole coupling is given for Au and Ge, as the field gradient there depends too much on the PAW file or on spin–orbit coupling. The calculation is scalar-relativistic, with no spin–orbit coupling, and so has no g shift and no orbital term. It has no vibrations either. Nuclear spins, moments and abundances are from EasySpin's table, after Stone (IAEA INDC(NDS)-0658 and 0650).", "lab_check": "For transition-metal guests' own nuclei, the method missed its check against 28 measured couplings: HSE06's median error in a coupling's size was 39%, with 8 within 30%. DD-PBE0's was 39%, r²SCAN's 51% and PBEsol's 48%. Even the 16 d³ and d⁵ ions of V to Fe, which have little orbital moment, were all too small in size in HSE06, by 30 to 57%. The 5 d⁷ and d⁸ ions of Co, Ni and Cu, whose orbital term is left out, were all too large, by 15 to 216%. For nuclei other than transition-metal guests' own, the method passed its check against 73 measured couplings of 45 centres: HSE06's median error in a coupling's size was 7%, with 65 within 30%. DD-PBE0's was 7%, r²SCAN's 10% and PBEsol's 19%. HSE06's median error in 16 measured quadrupole couplings' sizes was 8%, and 58 of 71 centres had the point group of their source's model. Signs weren't checked, and many of the measured values were read from abstracts or from others' tables. Another 8 measured centres have no finished calculation.", "known_error": "In tests in HSE06 on a few centres, the largest coupling of the atom with the most spin changed by up to 7% in a cell twice as large (5 centres, in SiC, AlN, Si₃N₄ and HfO₂), by up to 3% with a higher cutoff and finer grids (9 centres), and by under 1% when relaxed further (10). In the first two of those tests, weaker couplings changed by up to 11% and 6%. All of those were at the Γ point. For five more centres in smaller cells of InGaZnO₄, In₂O₃ and ZnO, three of them at a mean-value point, the higher cutoff and finer grids changed none by over 4%. In narrower gaps the spin reaches further, and the errors are larger: for Se⁺ in Si, in PBEsol, 512 sites on a mesh changed the nearest Si's coupling by about 20%, and a weaker one by over a factor of two. Each PAW file was tested on a few small radicals or free ions, against all-electron X2C in PySCF in the same functional, with the coupling's operator by our own code. Each isotope below has VASP's error in a for the worst test with s-like spin, and for the worst with pure p or d spin, whose a comes from polarisation alone, where there was such a test. Those errors are percentages of the all-electron HSE06 value, and a positive one lies on the side away from zero. With p or d spin, much of r²SCAN's and PBEsol's difference from HSE06 in a is this error in the core's treatment, so b and the atoms' spins compare the functionals more fairly. The field gradients weren't tested in that way. Quadrupole couplings of B, Zn, Ga, Ge and In may be somewhat off. Searching 47 defects again, with three times the random moves, found a state that was over 0.1 eV lower at 5 of their 154 stable charges (3%), all in oxides.", "definitions": "Couplings are for H = S·A·I, with the state's whole spin S, and include the sign of the isotope's magnetic moment. The isotropic part a is the contact term. The axial part b is half of the dipolar principal value of largest size, so an axial tensor has a + 2b along its axis and a − b across it. At g = 2, 28.0 MHz splits a line by 1 mT. Vzz is the electric field gradient's principal value of largest size, and η is |Vxx − Vyy|/|Vzz|. In the methods other than HSE06, b and Vzz are from the principal values whose axes lie nearest to HSE06's. An atom's spin is the net spin, in electrons, of all the space that is nearer to it than to any other atom, so a vacancy's is shared among its neighbours. The parts by angular momentum are those within its PAW sphere, which misses much of a diffuse orbital and can take in some of a neighbour's. Places are in Å from the defect's middle. They and the axes are in the Cartesian frame of the primitive cell below. A small v is a vacancy.", "notes": ["Another state, with S = 3/2, was relaxed too, and in HSE06 lies 0.12 eV above this one.", "In PBEsol on the mesh a level is partly filled, or a filled one lies above an empty one, so there the state isn't a gapped ground state at this spin.", "In PBEsol the largest coupling of the atom with the most spin differs between the one k-point and the mesh by 57% of the larger, so the other methods' values may be rough too.", "Spin lies in the d shell of Au. Except in high-spin d⁵ and octahedral d³, the missing orbital term can change its couplings by up to a factor of three, or even their sign."], "structure_in_HSE06": {"in_words": "One Au lies on a 4-fold site of Ge, with 4 Ge at 2.42 to 2.48 Å.", "atoms_as_element_x_y_z_spin": ["Au 0.00 0.00 0.00 0.15", "Ge -1.41 -1.41 1.37 0.01", "Ge 1.55 -1.31 -1.42 0.16", "Ge -1.32 1.54 -1.43 0.16", "Ge 1.52 1.51 1.25 -0.01"]}, "spin_on_all_atoms_by_element": {"HSE06": {"Au": 0.15, "Ge": 0.85}, "DD-PBE0": {"Au": 0.13, "Ge": 0.87}, "r²SCAN": {"Au": 0.14, "Ge": 0.86}, "PBEsol": {"Au": 0.11, "Ge": 0.89}, "PBEsol on the mesh": {"Au": 0.11, "Ge": 0.89}}, "isotopes": {"¹⁹⁷Au": {"I": "3/2", "γ/2π_MHz/T": 0.741, "Q_barn": 0.547, "natural_abundance_percent": 100.0, "tests_on_radicals": {"with pure d spin": {"all_electron_a_in_HSE06_MHz": -179, "VASP's_error_percent": {"HSE06": -9, "PBEsol": 14}}, "with s-like spin": {"all_electron_a_in_HSE06_MHz": 2786, "VASP's_error_percent": {"HSE06": 5, "r²SCAN": 8, "PBEsol": 12}}, "VASP's_error_in_b_in_HSE06_percent": 25}}, "⁷³Ge": {"I": "9/2", "γ/2π_MHz/T": -1.49, "Q_barn": -0.19, "natural_abundance_percent": 7.73, "tests_on_radicals": {"with s-like spin": {"all_electron_a_in_HSE06_MHz": -209, "VASP's_error_percent": {"HSE06": 1, "r²SCAN": -2, "PBEsol": 1}}, "with pure p spin": {"all_electron_a_in_HSE06_MHz": -60.2, "VASP's_error_percent": {"HSE06": -3, "r²SCAN": -14, "PBEsol": 0}}, "VASP's_error_in_b_in_HSE06_percent": 1}}}, "about_the_shells": "No symmetry was imposed on the runs. The approximate point group has those of the crystal's operations that keep the nearby atoms within 0.07 Å (0.2 Å in a flexible network, if its bonds match), and the main spins and their couplings within 15%, in HSE06 or on a mesh if one was run. Spins and tensors are averaged over it, since the supercell and its k-point often have less symmetry than the defect. Where they split like nuclei by more than that, the group found is too low. A shell is the nuclei of one element that lie about as far from the defect's middle and whose principal values match within about 5% of the largest, by symmetry or by chance. Its values are their mean, and its place, neighbours and axis are those of one of them. Only the defect's own atoms, those with the most spin and the most strongly coupled are given, and none that lies nearly as close to the defect's image in the next cell. The values are for one frozen structure, whose spin can be gathered on fewer atoms than ESR finds. A real centre that hops or tunnels between like distortions shows their average, and one on another of the host's sites may differ.", "approximate_point_group": "Cs", "shells": [{"nucleus": "¹⁹⁷Au", "count": 1, "role": "the defect's own", "caution": "Some of these results are doubtful; see the notes after them.", "place_Å": "0.00 0.00 0.00", "from_the_nearest_atom_with_the_most_spin_Å": 2.48, "neighbours": "4 Ge at 2.42 to 2.48 Å", "spin_on_each_atom": {"HSE06": 0.151, "DD-PBE0": 0.129, "r²SCAN": 0.143, "PBEsol": 0.114, "PBEsol on the mesh": 0.107}, "spin_in_its_sphere_in_HSE06": {"s": -0.002, "p": 0.062, "d": 0.041}, "isotropic_a_MHz": {"HSE06": -30.7, "DD-PBE0": -17.0, "r²SCAN": -29.0, "PBEsol": -8.62, "PBEsol on the mesh": -5.46}, "core's_part_of_a_in_HSE06_MHz": -5.55, "axial_b_MHz": {"HSE06": 13.6, "DD-PBE0": 11.1, "r²SCAN": 12.3, "PBEsol": 9.62, "PBEsol on the mesh": -0.29}, "principal_values_in_HSE06_MHz": [-52.6, -35.8, -3.52], "axis_of_b_in_HSE06": "0.71 -0.71 0.00", "notes_on_the_results": {"caution": ["Between the one k-point and the mesh, PBEsol differs by over a third in this shell's largest hyperfine coupling, so every method is rough there."]}}, {"nucleus": "⁷³Ge", "count": 2, "role": "the one with the most spin in HSE06", "caution": "Some of these results are doubtful; see the notes after them.", "place_Å": "-1.32 1.54 -1.43", "neighbours": "3 Ge at 2.43 to 2.48 Å and 1 Au at 2.48 Å", "spin_on_each_atom": {"HSE06": 0.158, "DD-PBE0": 0.123, "r²SCAN": 0.14, "PBEsol": 0.103, "PBEsol on the mesh": 0.053}, "spin_in_its_sphere_in_HSE06": {"s": 0.013, "p": 0.082, "d": 0.001}, "isotropic_a_MHz": {"HSE06": -40.5, "DD-PBE0": -31.7, "r²SCAN": -36.9, "PBEsol": -28.4, "PBEsol on the mesh": -12.2}, "axial_b_MHz": {"HSE06": -8.69, "DD-PBE0": -6.66, "r²SCAN": -7.75, "PBEsol": -5.53}, "principal_values_in_HSE06_MHz": [-57.9, -32.1, -31.5], "axis_of_b_in_HSE06": "0.63 -0.60 0.49", "notes_on_the_results": {"caution": ["Between the one k-point and the mesh, PBEsol differs by over a third in this shell's largest hyperfine coupling, so every method is rough there."]}}, {"nucleus": "⁷³Ge", "count": 2, "caution": "Some of these results are doubtful; see the notes after them.", "place_Å": "-4.21 4.31 -1.47", "from_the_nearest_atom_with_the_most_spin_Å": 4.0, "neighbours": "4 Ge at 2.45 Å", "spin_on_each_atom": {"HSE06": 0.034, "DD-PBE0": 0.032, "r²SCAN": 0.034, "PBEsol": 0.031, "PBEsol on the mesh": 0.01}, "spin_in_its_sphere_in_HSE06": {"s": 0.002, "p": 0.019, "d": 0.001}, "isotropic_a_MHz": {"HSE06": -6.62, "DD-PBE0": -6.08, "r²SCAN": -7.97, "PBEsol": -6.45, "PBEsol on the mesh": -1.98}, "axial_b_MHz": {"HSE06": -2.21, "DD-PBE0": -2.04, "r²SCAN": -2.18, "PBEsol": -1.91, "PBEsol on the mesh": -0.57}, "principal_values_in_HSE06_MHz": [-11.0, -4.53, -4.29], "axis_of_b_in_HSE06": "0.65 -0.63 0.43", "notes_on_the_results": {"caution": ["Between the one k-point and the mesh, PBEsol differs by over a third in this shell's largest hyperfine coupling, so every method is rough there."]}}, {"nucleus": "⁷³Ge", "count": 2, "caution": "Some of these results are doubtful; see the notes after them.", "place_Å": "-2.80 2.90 -0.04", "from_the_nearest_atom_with_the_most_spin_Å": 2.44, "neighbours": "4 Ge at 2.44 to 2.45 Å", "spin_on_each_atom": {"HSE06": 0.041, "DD-PBE0": 0.038, "r²SCAN": 0.037, "PBEsol": 0.036, "PBEsol on the mesh": 0.012}, "spin_in_its_sphere_in_HSE06": {"s": 0.002, "p": 0.019, "d": 0.003}, "isotropic_a_MHz": {"HSE06": -6.22, "DD-PBE0": -6.24, "r²SCAN": -8.33, "PBEsol": -6.76, "PBEsol on the mesh": -1.81}, "axial_b_MHz": {"DD-PBE0": -2.15, "r²SCAN": -2.24, "PBEsol": -1.97, "PBEsol on the mesh": -0.53}, "principal_values_in_HSE06_MHz": [-11.0, -4.1, -3.58], "axis_of_b_in_HSE06": "0.66 -0.65 -0.37", "notes_on_the_results": {"caution": ["Between the one k-point and the mesh, PBEsol differs by over a third in this shell's largest hyperfine coupling, so every method is rough there."]}}, {"nucleus": "⁷³Ge", "count": 2, "caution": "Some of these results are doubtful; see the notes after them.", "place_Å": "0.00 -2.80 2.79", "from_the_nearest_atom_with_the_most_spin_Å": 4.73, "neighbours": "4 Ge at 2.43 to 2.46 Å", "spin_on_each_atom": {"HSE06": 0.018, "DD-PBE0": 0.016, "r²SCAN": 0.018, "PBEsol": 0.015, "PBEsol on the mesh": 0.016}, "spin_in_its_sphere_in_HSE06": {"s": 0.002, "p": 0.01}, "isotropic_a_MHz": {"HSE06": -5.96, "DD-PBE0": -4.97, "r²SCAN": -6.57, "PBEsol": -4.87, "PBEsol on the mesh": -2.33}, "axial_b_MHz": {"HSE06": -1.13, "DD-PBE0": -1.0, "r²SCAN": -1.14, "PBEsol": -0.93, "PBEsol on the mesh": -0.72}, "principal_values_in_HSE06_MHz": [-8.22, -4.86, -4.81], "axis_of_b_in_HSE06": "0.69 -0.58 0.44", "notes_on_the_results": {"caution": ["Between the one k-point and the mesh, PBEsol differs by over a third in this shell's largest hyperfine coupling, so every method is rough there."]}}, {"nucleus": "⁷³Ge", "count": 1, "caution": "Some of these results are doubtful; see the notes after them.", "place_Å": "1.52 1.51 1.25", "from_the_nearest_atom_with_the_most_spin_Å": 3.89, "neighbours": "3 Ge at 2.41 to 2.47 Å and 1 Au at 2.48 Å", "spin_on_each_atom": {"HSE06": -0.007, "DD-PBE0": 0.007, "r²SCAN": -0.001, "PBEsol": 0.011, "PBEsol on the mesh": 0.032}, "spin_in_its_sphere_in_HSE06": {"s": -0.002, "p": -0.009, "d": 0.003}, "isotropic_a_MHz": {"HSE06": 5.74, "DD-PBE0": 2.37, "r²SCAN": 3.28, "PBEsol": 1.39, "PBEsol on the mesh": -4.82}, "axial_b_MHz": {"HSE06": 1.0, "DD-PBE0": 0.28, "r²SCAN": 0.59, "PBEsol": 0.13, "PBEsol on the mesh": -1.27}, "principal_values_in_HSE06_MHz": [7.73, 5.09, 4.4], "axis_of_b_in_HSE06": "0.56 0.56 0.61", "notes_on_the_results": {"caution": ["Between the one k-point and the mesh, PBEsol differs by over a third in this shell's largest hyperfine coupling, so every method is rough there."]}}, {"nucleus": "⁷³Ge", "count": 2, "place_Å": "-1.36 4.31 -4.30", "from_the_nearest_atom_with_the_most_spin_Å": 4.0, "neighbours": "4 Ge at 2.44 to 2.45 Å", "spin_on_each_atom": {"HSE06": 0.017, "DD-PBE0": 0.015, "r²SCAN": 0.017, "PBEsol": 0.014, "PBEsol on the mesh": 0.012}, "spin_in_its_sphere_in_HSE06": {"s": 0.002, "p": 0.009}, "isotropic_a_MHz": {"HSE06": -4.61, "DD-PBE0": -3.69, "r²SCAN": -5.02, "PBEsol": -3.54, "PBEsol on the mesh": -2.23}, "axial_b_MHz": {"HSE06": -1.06, "DD-PBE0": -0.93, "r²SCAN": -1.06, "PBEsol": -0.85, "PBEsol on the mesh": -0.69}, "principal_values_in_HSE06_MHz": [-6.74, -3.57, -3.51], "axis_of_b_in_HSE06": "0.66 -0.57 0.48"}, {"nucleus": "⁷³Ge", "count": 2, "caution": "Some of these results are doubtful; see the notes after them.", "place_Å": "0.04 2.84 2.72", "from_the_nearest_atom_with_the_most_spin_Å": 4.55, "neighbours": "4 Ge at 2.45 to 2.49 Å", "spin_on_each_atom": {"HSE06": 0.015, "DD-PBE0": 0.015, "r²SCAN": 0.015, "PBEsol": 0.014, "PBEsol on the mesh": 0.009}, "spin_in_its_sphere_in_HSE06": {"s": 0.002, "p": 0.009}, "isotropic_a_MHz": {"HSE06": -4.62, "DD-PBE0": -3.92, "r²SCAN": -4.97, "PBEsol": -3.87, "PBEsol on the mesh": -2.17}, "axial_b_MHz": {"HSE06": -1.01, "DD-PBE0": -0.95, "r²SCAN": -1.03, "PBEsol": -0.9, "PBEsol on the mesh": -0.31}, "principal_values_in_HSE06_MHz": [-6.63, -3.72, -3.5], "axis_of_b_in_HSE06": "0.65 -0.64 -0.41", "notes_on_the_results": {"caution": ["Between the one k-point and the mesh, PBEsol differs by over a third in this shell's largest hyperfine coupling, so every method is rough there."]}}], "agreement_between_methods": {"about": "Each is against HSE06. The overlap is 1 − Σ|s − s′|/Σ(|s| + |s′|) over all atoms, and is 1 where their spins are the same. The counts and the mean are over the shells above that have a principal value of 5 MHz or more in HSE06, and the mean is of the changes' sizes, in the principal value whose axis lies nearest to that of HSE06's largest.", "DD-PBE0": {"overlap_of_the_atoms'_spins": 0.89, "shells_with_the_same_sign_of_a": "8 of 8", "same_strongest_shell": true, "mean_change_in_the_largest_principal_value_percent": 22}, "r²SCAN": {"overlap_of_the_atoms'_spins": 0.94, "shells_with_the_same_sign_of_a": "8 of 8", "same_strongest_shell": true, "mean_change_in_the_largest_principal_value_percent": 14}, "PBEsol": {"overlap_of_the_atoms'_spins": 0.82, "shells_with_the_same_sign_of_a": "8 of 8", "same_strongest_shell": true, "mean_change_in_the_largest_principal_value_percent": 29}}, "host_crystal": {"space_group": "Fd-3m", "primitive_cell_Å": ["0.0000 2.8289 -2.8289", "-2.8285 -2.8288 0.0000", "0.0000 2.8289 2.8289"], "supercell_matrix": [[3, 6, 3], [3, 0, 3], [3, 0, -3]], "nearest_image_Å": 17}, "run_times": ["a rough start in PBEsol or PBEsol+U, an HSE06 relaxation, and the couplings in HSE06 and then in the three other methods, and in PBEsol on a mesh, in VASP (216 atoms): 27,123 s on 32 vCPUs (AMD EPYC).", "a rough start in PBEsol or PBEsol+U and an HSE06 relaxation of the other state, in VASP (216 atoms): 14,697 s on 32 vCPUs (Intel Xeon)."]}